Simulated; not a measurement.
{"formula": "Fe2SnCl6", "space_group": "C2/m", "property": "relaxed structure and formation energy", "method": {"name": "r²SCAN+U (U = 2.5 eV on Fe)", "program": "dft", "known_error": "On oxides and halides with a U in our tests, it missed measured formation enthalpies by 0.03 eV per atom and volumes by 1% on average. Its competing phases and elements may have used any of our builds. Put on one zero, their energies agreed within 0.13 meV per atom in nine of ten, but about one magnetic run in fifty ended in another state."}, "notes": ["A learned potential took the relaxation's first steps, and DFT finished it. No distortion of lower symmetry was looked for, except any that an order of spins or orbitals brings, so the crystal may be unstable against one.", "The values with spin–orbit coupling rest on a further run, with no atom moved and the spins started along c. All the others leave it out.", "The hull is built from a list of measured and predicted phases of these elements, in the same method. Most of those were relaxed by a learned potential and then loosely by DFT, which in a few left the potential's cell as it was.", "The energies of the metals with a U, and of O₂, F₂ and Cl₂, each have a shift that is fitted to measured formation enthalpies.", "A label such as Cl1 counts that element's sites, in the structure's order.", "The formation energy is relative to Fe's fitted energy, grey Sn and Cl₂'s fitted energy.", "Our list of phases has no other structure of this formula, so none was compared.", "Its gap is called direct or indirect in the zone of the magnetic cell, which is twice as large as the crystal's primitive cell and folds its bands.", "In our tests on five chlorides and bromides, the gap in r²SCAN with a U was up to 1.5 eV too narrow.", "r²SCAN+U can choose the wrong magnetic order, or give one to a crystal that really has none.", "With a U, an order of the d orbitals can distort a crystal far more than it really does."], "caution": "Some of these results are doubtful; see the notes after them.", "structure": {"cell": {"a": 6.483, "b": 11.008, "c": 6.165, "beta": 90.61}, "sites": [["Fe", "4g", 0, 0.3315, 0], ["Sn", "2c", 0, 0, 0.5], ["Cl", "4i", 0.3616, 0, 0.7701], ["Cl", "8j", 0.1811, 0.1808, 0.2285]], "relaxed_in": "r²SCAN+U (U = 2.5 eV on Fe)", "before_relaxation": {"source": "a calculated one from the Open Quantum Materials Database", "space_group": "P-31m", "cell": {"a": 6.323, "c": 6.197}, "sites": [["Fe", "2c", "1/3", "2/3", 0], ["Sn", "1b", 0, 0, 0.5], ["Cl", "6k", 0.3621, 0, 0.2265]]}}, "values": {"formation_energy_eV_per_atom": -1.155, "energy_above_hull_meV_per_atom": 27, "band_gap_eV": 2.65, "gap_is_direct": false, "least_direct_gap_eV": 2.69, "density_g_per_cm3": 3.34, "volume_Å3_per_atom": 24.44, "magnetic_order": "antiferromagnetic", "kind_of_order_is_decided_in_this_method": true, "net_moment_μB_per_formula_unit": 0.0, "formation_energy_with_spin_orbit_eV_per_atom": -1.151, "band_gap_with_spin_orbit_eV": 2.64, "dimensions_of_bonding": 3, "is_polar": false, "nearest_neighbours_Å": {"Fe–Cl": 2.47, "Sn–Cl": 2.86}, "neighbours": {"Fe": "6 Cl (2 at 2.47, 2 at 2.50 and 2 at 2.52 Å) [FeCl₆ octahedron, angles 84 to 95°]", "Sn": "6 Cl at 2.86 Å [SnCl₆ octahedron]", "Cl1": "2 Fe at 2.50 Å (96° apart) and 1 Sn at 2.86 Å", "Cl2": "2 Fe at 2.47 and 2.52 Å (96° apart) and 1 Sn at 2.86 Å"}, "shortest_distances_of_other_pairs_Å": {"Fe–Fe": 3.71}, "lowest_mixture_of_other_formulas": [{"formula": "FeCl2", "space_group": "C2/m", "share_of_atoms": 0.667, "formation_energy_eV_per_atom": -1.209, "structure_is_from": "the Materials Project"}, {"formula": "SnCl2", "space_group": "Pnma", "share_of_atoms": 0.333, "formation_energy_eV_per_atom": -1.127, "structure_is_from": "the Materials Project"}], "energy_above_that_mixture_meV_per_atom": 27}, "notes_on_the_results": {"notes": ["The crystal's relaxation began in space group P-31m with 9 atoms in the primitive cell, and didn't keep that symmetry.", "Through its 6 Cl, Fe shares edges with 3 Fe, and corners with 6 Sn. Through its 6 Cl, Sn shares corners with 12 Fe.", "Occupations of the d shells' natural orbitals, out of 1 for each spin, with U = 2.5 eV on Fe: Fe, majority 1.00 × 5 and minority 0.99, 0.13, 0.10, 0.03 × 2.", "The electrons with a U may settle in several states, and this is the lowest that a search found in this cell. The orbitals with a U have less symmetry than the starting structure, and the atoms were free to follow."]}, "run_times": {"relaxation_and_ground_state": ["The learned potential PET-OMat, first guess at the structure, which DFT may not use (9 atoms): 10 s on 4 vCPUs (AMD EPYC).", "r²SCAN+U single point (9 atoms, 4×4×4 k-mesh, spin-polarised): 21 s on 4 vCPUs (Intel Xeon).", "r²SCAN+U search for the lowest filling of the orbitals, 3 runs (12 k-points, spin-polarised, light settings): from 18 s (18 atoms) to 1.8 min (9 atoms) on 4 vCPUs (Intel Xeon), summing to 2.7 min.", "r²SCAN+U single point, 25 runs: from 6 s (9 atoms, 36 k-points, light settings) to 39 s (9 atoms, 4×4×4 k-mesh, spin-polarised) on 4 vCPUs (Intel Xeon), summing to 6.3 min.", "r²SCAN+U single point, 2 runs (18 atoms, 24 k-points, spin-polarised, light settings): 7 to 13 s each on 16 vCPUs.", "r²SCAN+U relaxation (9 atoms, 4×4×4 k-mesh, spin-polarised, 6 steps): 22 s on 4 vCPUs (Intel Xeon).", "r²SCAN+U relaxation, 5 runs (spin-polarised): from 8 s (18 atoms, 96 k-points, 2 steps) to 21 s (9 atoms, 180 k-points, 2 steps) on 16 vCPUs, summing to 61 s.", "r²SCAN+U single point with band energies, 4 runs (18 atoms, spin-polarised): from 19 s (18 k-points, bands at 12 k-points) to 36 s (96 k-points, bands at 17 k-points) on 16 vCPUs (Intel Xeon), summing to 1.9 min.", "r²SCAN+U+SOC single point with band energies (18 atoms, 18 k-points, bands at 12 k-points): 13 s on 16 vCPUs (AMD EPYC).", "Together these used 95 vCPU-minutes."]}}